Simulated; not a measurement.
{"formula": "ScMg5", "space_group": "Cmmm", "property": "optical response and colour of a metal", "method": {"name": "r²SCAN", "program": "dft", "known_error": "In our tests on 21 metals, its reflectance near 633 nm missed the measured one by 4 percentage points in the median, but by 19 to 28 in copper, TiN and AuAl₂, and in an earlier test by 38 in VN."}, "notes": ["The spectrum is that of independent particles, without local fields or spin–orbit coupling. The free electrons' damping isn't calculated, but taken as 0.1 eV. The transitions between bands are smeared by 0.1 eV, and their lifetimes, which would smooth peaks and dips, are left out.", "A reflectance is a flat surface's at normal incidence, and the colour is that of its mirror reflection in daylight. They and ε are means over polarisations. The film is free-standing and has that mean ε, and the sunlight is AM1.5G. The sphere is far smaller than the wavelength, and a value for a range is a mean over photon energy. The dip is the lowest clear local minimum from 390 to 750 nm, and its place is only rough.", "The lowest plasmon is taken as the first energy at which ε₁ rises through zero with an ε₂ under 2, or under 5 if that zero is sharp. The strongest peak of energy loss can lie far higher. Over 8 eV ε₁ often grazes zero, so the plasmon can be many eV wide, and another zero could have counted. Its energy hasn't been tested against measurement."], "structure": {"cell": {"a": 4.444, "b": 13.188, "c": 4.672}, "sites": [["Sc", "2a", 0, 0, 0], ["Mg", "2c", 0.5, 0, 0.5], ["Mg", "4i", 0, 0.3292, 0], ["Mg", "4j", 0, 0.1644, 0.5]], "relaxed_in": "r²SCAN", "starting_structure": "a calculated one from the Alexandria database"}, "values": {"unscreened_plasma_energy_of_free_electrons_eV": 5.21, "least_unscreened_plasma_energy_over_polarisations_eV": 4.8, "polarisation_of_plasmon_and_onset": "along a", "lowest_plasmon_eV": 11.21, "interband_onset_eV": null, "reflectance_percent": {"450 nm": 67, "550 nm": 68, "633 nm": 67, "650 nm": 67}, "permittivity_at_633_nm": {"ε1": -11, "ε2": 21}, "dip_in_reflectance": {"wavelength_nm": 740, "reflectance_percent": 64}, "interband_ε2": {"0.5 eV": 96, "0.75 eV": 67, "1 eV": 37, "1.25 eV": 25, "1.5 eV": 20, "2 eV": 20, "3 eV": 11, "5 eV": 1.6}, "plasmonic_quality_−ε1/ε2_at_633_nm": 0.55, "colour_CIELAB": {"L*": 85, "a*": 0, "b*": 0, "C*": 0}, "sunlight_absorbed_by_an_opaque_piece_percent": 28, "daylight_through_a_10_nm_film_percent": 22, "width_of_hyperbolic_range_eV": 0.0, "absorption_of_a_small_sphere_in_water_um2_per_um3": {"400 to 700 nm": 14, "700 to 1350 nm": 4.4}, "mean_interband_ε2_from_800_to_2500_nm": 45}, "ground_state": {"method": "r²SCAN", "program": "dft", "energy_above_hull_meV_per_atom": 9, "magnetic_order": "none"}, "notes_on_the_results": {"notes": ["The free electrons' plasma energy is 5.21 eV (5.7 along a, 4.8 along b and 5.1 along c). The plasmon is given for light polarised along a, where the crystal conducts best. With the transitions between bands, the lowest plasmon lies at 11.21 eV, where that polarisation's ε₁ rises through zero and ε₂, with the free electrons' part, is 0.10.", "For light polarised along a, the ε₂ of the transitions between bands is already over 1 at 0.3 eV, the lowest energy that is looked at, so no onset is given. A clear window, in which it stays under 1 just above the plasmon, is looked for only where the plasmon lies under 5 eV.", "At 633 nm, depending on the polarisation, it reflects 65% along a, 71% along b and 64% along c, a contrast of 6 points by the unrounded values.", "The absorption of a small sphere of it in water has no strong, clear peak between 0.5 and 5 eV, but rises to 234 μm² per μm³ by 5 eV. The sphere's plasmon needs ε₁ near −3.5 and a small ε₂.", "From 1.69 eV to 1.74 eV, ε₁ is negative for one polarisation and positive for another. But to count as hyperbolic it has to be larger in size than ε₂ in both, and no such range is 0.05 eV wide. Within that stretch it comes nearest at 1.72 eV, where ε is −9.9 + 18i along a, −19 + 23i along b and 0.53 + 22i along c."]}, "run_times": {"this_property": ["r²SCAN single point with independent-particle optics (6 atoms, 480 k-points, 240-point k-mesh for the optics, 77 bands, k·p interpolation between the k-points): 54 s on 4 vCPUs (AMD EPYC)."]}}